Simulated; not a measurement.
{"formula": "BaMg9Au2", "space_group": "I4_1/amd", "property": "Bader charges", "method": {"name": "r²SCAN, with Bader's analysis of the density", "program": "our DFT code", "known_error": "In our tests on over 100 crystals, our DFT code's and VASP's mean charges of an element differed by 0.01 e in the median, and by about 0.3 e at most, in perchlorates, where our DFT code's match a calculation with all the electrons."}, "notes": ["Sites are numbered by element in the order of the structure's list, and are given only where an element's atoms differ by 0.05 e or more.", "A Bader charge is not an oxidation state: in a salt it's usually smaller, and in an alloy it also counts how the atoms share the space.", "Our own script averages the atoms' charges, and gives any maximum of the density on a bond between two like atoms of a non-metal or metalloid to those atoms.", "Electrons between the atoms, as in an electride, count as an atom's unless the density has a maximum there.", "The values leave out spin–orbit coupling."], "values": {"mean_charges_e": {"Ba": 1.09, "Mg": 0.88, "Au": -4.49}, "charges_of_unlike_sites_e": {"Mg1": 1.28, "Mg2": 0.82}, "mean_basin_volumes_Å3": {"Ba": 31.5, "Mg": 14.3, "Au": 59.5}}, "structure": {"origin_choice": 2, "cell": {"a": 11.986, "c": 7.77}, "sites": [["Ba", "4a", 0, 0.75, 0.125], ["Mg", "4b", 0, 0.25, 0.375], ["Mg", "32i", 0.124, 0.0499, 0.1958], ["Au", "8d", 0, 0, 0.5]], "relaxed_in": "r²SCAN", "starting_structure": "a calculated one from the Alexandria database"}, "ground_state": {"method": "r²SCAN", "program": "our DFT code", "energy_above_hull_meV_per_atom": 0, "magnetic_order": "none"}, "run_times": {"this_property": ["Our DFT code, r²SCAN single point with Bader charges (24 atoms, 160 k-points): 24 s on 16 vCPUs (Intel Xeon)."]}}